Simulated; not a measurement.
{"material": "amorphous Ni₅₂B₄₀P₈", "nominal_atomic_percent": {"B": 40.0, "Ni": 52.0, "P": 8.0}, "how_its_cells_were_made": "The learned potential PET-MAD-S 1.6 cooled 6 melts of about 100 atoms (starting temperature 2100 to 2500 K) at 57 to 70 K/ps, with its pressure corrected to DFT's, to 45% of their starting temperature, and then to 300 K in a few ps. VASP, in r²SCAN at one k-point, without spin, then relaxed each glass's atoms and volume at 0 K. So fast a quench leaves more disorder than a real glass has, and the composition may really crystallise or unmix.", "cell": "Number 1 of 6. One cell's values scatter about the glass's.", "atoms_in_the_cell": {"B": 40, "Ni": 52, "P": 8}, "structure": {"method": "A learned potential's quench, relaxed in r²SCAN by VASP.", "cubic_cell_side_angstrom": 9.679, "positions_angstrom": {"B": [[5.3, 5.46, 5.92], [2.0, 2.92, 9.39], [2.64, 0.47, 7.44], [1.17, 7.2, 5.94], [4.29, 5.35, 9.24], [4.41, 5.78, 4.38], [7.07, 6.5, 0.88], [0.45, 5.94, 4.86], [1.01, 7.82, 9.28], [7.83, 3.56, 0.33], [0.63, 5.47, 0.81], [1.33, 6.95, 1.36], [7.83, 6.92, 2.55], [8.1, 8.14, 7.13], [6.18, 3.94, 1.71], [1.29, 6.99, 7.76], [7.02, 5.22, 7.64], [2.82, 7.14, 6.74], [8.59, 2.49, 6.67], [6.4, 8.52, 7.29], [9.26, 7.24, 8.41], [6.36, 2.55, 0.35], [4.89, 2.09, 3.81], [9.58, 1.05, 7.93], [1.22, 9.63, 8.83], [5.37, 8.47, 8.72], [2.3, 7.99, 2.34], [5.64, 2.35, 2.11], [3.0, 4.28, 8.81], [6.12, 5.2, 4.47], [4.61, 7.21, 3.35], [1.29, 4.53, 9.16], [1.53, 1.59, 8.33], [2.42, 4.14, 2.71], [3.68, 5.84, 6.05], [2.97, 9.32, 1.56], [3.92, 7.83, 1.86], [5.45, 8.32, 2.37], [8.56, 4.25, 7.09], [5.04, 1.5, 0.54]], "Ni": [[7.79, 2.31, 1.95], [2.45, 8.95, 5.83], [0.96, 9.05, 1.21], [4.75, 9.28, 0.71], [8.13, 4.96, 1.77], [5.01, 6.95, 0.4], [4.66, 0.08, 6.89], [2.88, 8.38, 8.34], [2.4, 4.97, 4.57], [7.07, 3.16, 8.08], [1.97, 5.11, 7.11], [0.31, 3.14, 8.0], [4.37, 4.01, 2.97], [4.61, 3.26, 5.39], [8.83, 7.85, 5.16], [6.6, 7.79, 3.88], [8.72, 8.81, 3.0], [7.67, 0.61, 6.86], [6.14, 0.72, 8.75], [1.05, 1.46, 6.17], [4.53, 7.77, 5.3], [7.16, 7.04, 8.62], [8.36, 1.76, 9.36], [6.92, 4.09, 5.94], [3.34, 2.37, 7.63], [8.51, 1.8, 4.79], [4.8, 6.87, 7.62], [2.3, 0.08, 3.46], [0.2, 3.47, 0.92], [7.02, 8.48, 1.18], [6.06, 0.49, 3.16], [6.86, 6.69, 6.19], [4.82, 4.36, 7.61], [6.26, 4.93, 9.64], [0.29, 1.45, 2.79], [2.76, 2.4, 3.99], [8.84, 9.13, 9.02], [8.75, 5.09, 8.94], [1.29, 7.48, 3.93], [3.04, 6.09, 2.37], [0.13, 3.99, 5.45], [9.23, 6.11, 6.75], [9.04, 7.1, 0.84], [4.26, 3.4, 0.49], [0.67, 5.19, 2.87], [8.14, 5.64, 4.16], [5.97, 5.82, 2.53], [2.86, 0.98, 0.01], [0.35, 8.86, 6.97], [2.45, 6.18, 9.45], [6.61, 3.38, 3.69], [3.88, 1.36, 2.14]], "P": [[8.61, 0.39, 1.29], [5.51, 2.12, 6.98], [8.89, 3.54, 3.44], [4.21, 0.26, 4.62], [0.48, 9.6, 4.61], [2.31, 3.27, 5.9], [1.99, 2.47, 1.8], [7.41, 9.57, 4.8]]}}, "density": {"method": "The volume that VASP's r²SCAN gave after the learned potential's quench.", "known_error": "Against 31 measured amorphous metals it was 3% high on average, and its root-mean-square error in a change was 9%.", "g_per_cm3": 6.83}, "resistivity": {"method": "Calculated by the Kubo–Greenwood formula, in r²SCAN without spin, by our plane-wave PAW DFT code, at 500 eV on a shifted 3×3×3 mesh. The formula's delta function is broadened to a half-width of 0.1 eV at 1/e of its height. The conductivity is averaged over the axes. The structure is VASP's relaxed one, with no thermal motion, so the temperature enters only by the Fermi function. Spin–orbit coupling, localisation beyond the cell, and a real sample's impurities, voids and surfaces are left out.", "known_error": "It narrowly missed our bar on 93 measured amorphous metals with under 40% of Mn, Fe and Co. It was about 10% low on average, and the root-mean-square error of the logarithm was 26% (32% among films), against 53% for one constant. By a split made afterwards, the 71 that are based on transition metals give 21% against 28%, with 83% of clearly different pairs in the right order, where our bar is 85%. All ten that measure over 300 µΩ cm came out at 0.4 to 0.7 of that. Only one of the 93 held nitrogen, and none was a boride or phosphide of an early transition metal.", "at_300_k_microohm_cm": 165.0, "at_other_broadenings_microohm_cm": {"0.05 eV": 182.0, "0.2 eV": 171.0, "0.4 eV": 177.0}, "notes_on_the_results": {"cautions": ["Among the checked alloys that were calculated at 100 to 200 µΩ cm, one constant did as well as this method (22%), so a small difference from another such alloy may not be real."]}}, "density_of_states": {"method": "Our sums over the same levels, in r²SCAN without spin, by our plane-wave PAW DFT code, each broadened by exp(−x²/s²) with s = 0.15 eV, and counting both spins.", "known_error": "It wasn't checked against measurements. A measured Sommerfeld coefficient is larger than the bare one, by the electrons' coupling to vibrations and spins.", "at_the_fermi_level_per_ev_and_atom": 0.36}, "run_times": ["r²SCAN ground state and Kubo–Greenwood sums in our DFT code (100 atoms): 109 s on 16 vCPUs (AMD EPYC)."]}